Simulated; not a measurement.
{"material": "amorphous In₉₅Zn₅ oxide", "family": "amorphous oxide semiconductors", "design": {"base": "In", "second": "Zn", "second_percent": 5, "third": null, "third_percent": 0, "fourth": null, "fourth_percent": 0}, "nominal_atomic_percent": {"In": 38.38, "O": 59.6, "Zn": 2.02}, "method": "One cell of this glass, which learned potentials quenched from the melt and DFT then relaxed. One cell's values scatter about the glass's. Springs kept the hot anions from pairing. So fast a quench leaves more disorder than a real glass has, and the composition may really crystallise or unmix. VASP then calculated the cells in r²SCAN+rVV10 at one k-point, without spin. A cell counts as relaxed if no force is over 0.15 eV/Å. A learned potential proposes how the ions follow a strain or a field, and directions in which it slides are pinned. That can leave one cell's modulus a fifth too high. The moduli are Voigt's averages, an upper bound. Neighbours are counted within 1.32 times the cation's usual distance to its three nearest anions, and their means are over the cations. The mean bond length averages each kind of bond's median. The formation energy is from the elements' crystals and molecules, whose runs had their own cutoff and k-meshes, with no correction. The electrons' responses are plain r²SCAN's. ε∞ is from our DFT code, by perturbation theory on a 3×3×3 mesh, with the cells as VASP had relaxed them. The ions' part of κ is VASP's, with Born charges from a finite field at one k-point. The spectrum is VASP's, of independent electrons on a 3×3×3 mesh, with the empty bands raised by HSE06's shift. Tauc's line is fitted where α is 30,000 to 200,000 per cm, and no gap is given where it ends well below the cells' lowest transitions. The index is at 633 nm, from our DFT code's ε∞, with that spectrum's dispersion.", "check_against_measurements": {"summary": "Against measurements on dense films and bulk glasses of oxides and oxynitrides, this method's mean error, and its root-mean-square error in a change, were: density 1% low and 5% (45 cases); Young's modulus 18% low and 21% (29 cases); index 1% high and 3% (34 cases); dielectric constant κ 3% low and 37% (76 cases); Tauc gap 13% low and 23% (31 cases, and 1 with no value). Over amorphous materials of all sorts, they were 1% high and 2% for 50 bond lengths, and 1% high and 13% for 53 coordination numbers. No formation energy or thermal conductivity was compared. Those cases had ε∞ from VASP's finite field at one k-point, so the index and κ with our DFT code's ε∞ haven't been compared with measurements.", "properties": {"density": {"bar": "met", "least_change_taken_as_resolved": "12%"}, "Young's modulus": {"bar": "missed, with an error in a change of 21% (23% among films), against a bar of 11% and 64% for predicting no change", "least_change_taken_as_resolved": "26%"}, "refractive index": {"bar": "missed, with an error in a change of 4.1% among films, against a bar of 3.5% and 19% for predicting no change", "least_change_taken_as_resolved": "7%"}, "dielectric constant κ": {"bar": "missed, with an error in a change of 37% (45% among films), against a bar of 15% and 90% for predicting no change", "least_change_taken_as_resolved": "57%"}, "mean bond length": {"bar": "missed, with an error in a change of 2.7% among films, against a bar of 2% and 22% for predicting no change", "least_change_taken_as_resolved": "4%"}, "mean coordination number": {"bar": "missed, with an error in a change of 13% (15% among films), against a bar of 10% and 69% for predicting no change", "least_change_taken_as_resolved": "17%"}}}, "atoms_in_the_cell": {"In": 38, "O": 59, "Zn": 2}, "density_g_per_cm3": 6.756, "youngs_modulus_gpa": 94.377, "mean_coordination": 5.425, "mean_bond_length_angstrom": 2.154, "formation_energy_ev_per_atom": -1.742, "static_dielectric_constant": 14.745, "refractive_index": 2.243, "bulk_modulus_gpa": 65.173, "shear_modulus_gpa": 37.491, "electronic_dielectric_constant": 4.593, "hse06_gap_between_levels_at_gamma_ev": 2.014, "failures": [], "structure_from_the_learned_potential": {"cubic_cell_side_angstrom": 11.05, "positions_angstrom": {"In": [[5.422, 1.483, 1.02], [5.703, 0.72, 8.957], [6.26, 5.816, 8.382], [3.498, 6.187, 6.802], [6.608, 6.575, 4.524], [9.438, 8.875, 4.605], [8.124, 1.059, 5.278], [0.146, 4.612, 8.306], [8.324, 7.963, 1.276], [10.035, 5.167, 2.752], [0.644, 9.504, 7.848], [1.677, 4.113, 1.181], [1.077, 3.301, 5.515], [1.059, 7.737, 2.268], [5.291, 3.35, 6.106], [2.239, 7.102, 10.167], [0.932, 10.697, 4.864], [3.986, 3.965, 9.904], [0.544, 1.717, 10.287], [0.549, 6.639, 5.543], [6.088, 9.318, 6.478], [8.938, 4.537, 5.799], [3.29, 10.302, 0.775], [8.783, 10.404, 8.756], [8.735, 7.355, 7.698], [3.693, 5.468, 3.644], [3.36, 0.716, 6.652], [3.327, 1.854, 3.675], [8.254, 0.73, 0.567], [6.95, 3.575, 3.117], [4.837, 6.593, 0.968], [3.401, 8.823, 3.961], [10.373, 1.655, 2.873], [6.292, 9.779, 3.168], [6.283, 8.894, 10.24], [7.592, 4.422, 10.861], [0.048, 9.9, 0.036], [8.726, 2.515, 8.169]], "O": [[2.592, 7.01, 5.045], [5.379, 8.305, 4.66], [2.601, 3.863, 3.044], [8.254, 9.747, 10.939], [0.594, 5.874, 1.516], [8.893, 0.684, 7.144], [5.719, 5.278, 10.538], [6.894, 0.407, 2.069], [5.666, 5.5, 2.717], [8.778, 5.8, 0.954], [4.983, 1.799, 7.393], [6.304, 8.067, 1.116], [8.157, 5.168, 3.879], [4.255, 7.994, 10.292], [4.414, 10.265, 7.601], [1.019, 1.662, 4.103], [3.212, 10.918, 4.739], [4.499, 4.672, 7.985], [7.857, 8.312, 3.318], [10.787, 3.384, 1.774], [3.136, 5.47, 0.145], [8.128, 8.679, 6.217], [10.908, 4.73, 4.612], [10.283, 0.69, 0.979], [7.775, 1.214, 9.643], [6.564, 10.799, 5.013], [1.501, 9.484, 3.234], [4.4, 9.728, 2.38], [10.392, 3.246, 6.814], [10.738, 11.023, 9.326], [7.4, 5.974, 6.464], [3.249, 7.118, 2.443], [7.476, 3.006, 6.274], [7.274, 2.874, 1.15], [0.493, 6.083, 9.672], [3.52, 1.343, 1.703], [1.365, 0.154, 6.901], [1.999, 3.237, 10.335], [7.453, 7.255, 9.351], [0.17, 8.8, 5.876], [8.677, 2.436, 3.804], [10.124, 6.013, 6.974], [1.669, 5.053, 6.832], [10.277, 3.127, 9.548], [4.871, 5.302, 5.353], [6.778, 9.929, 8.441], [1.747, 0.133, 10.845], [5.13, 10.721, 10.728], [3.063, 2.646, 5.69], [7.867, 4.36, 8.841], [10.333, 8.209, 0.964], [9.864, 10.915, 4.224], [5.194, 2.377, 10.233], [5.362, 2.654, 4.045], [10.532, 7.222, 3.724], [10.009, 8.652, 8.719], [5.071, 7.464, 7.452], [2.129, 7.999, 8.222], [1.801, 8.651, 0.432]], "Zn": [[10.378, 6.366, 0.007], [3.915, 8.707, 8.49]]}}, "structure_relaxed_by_dft": {"cubic_cell_side_angstrom": 11.015, "positions_angstrom": {"In": [[5.384, 1.453, 1.043], [5.681, 0.726, 8.941], [6.245, 5.82, 8.354], [3.481, 6.21, 6.792], [6.581, 6.542, 4.49], [9.4, 8.844, 4.625], [8.083, 1.061, 5.234], [0.178, 4.564, 8.306], [8.299, 7.917, 1.304], [10.008, 5.13, 2.736], [0.676, 9.471, 7.831], [1.678, 4.088, 1.151], [1.078, 3.291, 5.499], [1.042, 7.718, 2.257], [5.269, 3.351, 6.078], [2.245, 7.063, 10.135], [0.926, 10.663, 4.852], [3.981, 3.947, 9.855], [0.504, 1.717, 10.268], [0.545, 6.614, 5.535], [6.081, 9.278, 6.466], [8.911, 4.532, 5.785], [3.232, 10.28, 0.777], [8.75, 10.363, 8.684], [8.749, 7.324, 7.724], [3.661, 5.46, 3.633], [3.346, 0.732, 6.644], [3.304, 1.848, 3.656], [8.228, 0.737, 0.556], [6.931, 3.558, 3.089], [4.831, 6.557, 0.965], [3.383, 8.808, 3.945], [10.35, 1.63, 2.857], [6.263, 9.726, 3.147], [6.277, 8.872, 10.24], [7.589, 4.386, 10.803], [11.012, 9.838, 10.989], [8.698, 2.507, 8.132]], "O": [[2.575, 7.004, 5.024], [5.353, 8.272, 4.646], [2.578, 3.849, 3.034], [8.247, 9.712, 10.914], [0.598, 5.845, 1.514], [8.861, 0.688, 7.092], [5.715, 5.251, 10.502], [6.876, 0.392, 2.068], [5.643, 5.463, 2.699], [8.748, 5.767, 0.954], [4.971, 1.815, 7.382], [6.278, 8.055, 1.162], [8.136, 5.149, 3.858], [4.26, 7.932, 10.261], [4.397, 10.247, 7.577], [1.019, 1.656, 4.094], [3.198, 10.884, 4.736], [4.479, 4.679, 7.953], [7.826, 8.253, 3.351], [10.77, 3.347, 1.745], [3.133, 5.425, 0.155], [8.16, 8.718, 6.295], [10.87, 4.706, 4.596], [10.259, 0.663, 0.971], [7.748, 1.216, 9.598], [6.541, 10.747, 4.994], [1.487, 9.485, 3.191], [4.366, 9.744, 2.375], [10.373, 3.217, 6.807], [10.67, 0.014, 9.26], [7.39, 5.995, 6.434], [3.241, 7.114, 2.425], [7.445, 3.007, 6.231], [7.269, 2.845, 1.131], [0.503, 6.063, 9.636], [3.454, 1.367, 1.671], [1.359, 0.17, 6.892], [1.959, 3.245, 10.21], [7.449, 7.236, 9.362], [0.182, 8.776, 5.876], [8.658, 2.434, 3.769], [10.107, 5.982, 6.975], [1.676, 5.037, 6.811], [10.191, 3.142, 9.562], [4.852, 5.3, 5.337], [6.746, 9.896, 8.432], [1.724, 0.121, 10.744], [5.1, 10.676, 10.706], [3.065, 2.652, 5.669], [7.837, 4.36, 8.776], [10.293, 8.165, 0.968], [9.825, 10.875, 4.2], [5.162, 2.359, 10.226], [5.341, 2.629, 4.011], [10.493, 7.201, 3.725], [10.036, 8.616, 8.766], [5.076, 7.462, 7.435], [2.162, 7.937, 8.165], [1.776, 8.618, 0.407]], "Zn": [[10.344, 6.338, 11.015], [3.924, 8.707, 8.493]]}}, "run_times": ["melt and quench on the learned potential PET-MAD-S 1.6, 3 runs (99 atoms): 10,284 to 15,269 s each on 4 vCPUs (AMD EPYC, Intel Xeon).", "r²SCAN response to a field in our DFT code, 4 runs (99 atoms): 29 to 33 s each on one H100."]}